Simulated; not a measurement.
{"formula": "Ba2InIrO6", "space_group": "C2/m", "property": "band gap", "method": {"name": "HSE06, without phonons or spin–orbit coupling", "program": "dft", "known_error": "In our one test on a magnet of a 4d or 5d metal HSE06's gap was about 2 eV wider than the measured one, and in 44 magnetic insulators of 3d metals it missed by 0.7 eV on average."}, "notes": ["The least direct gap is taken within one spin.", "HSE06's band edges were sought on its k-mesh, at points where the ground state's bands lie at or near their edges, and where its own levels pointed to a narrower gap. So a place that symmetry doesn't fix is usually taken from those bands, and is only rough.", "HSE06 with spin–orbit coupling isn't set up here for magnets.", "Spin–orbit coupling, which is left out, may change this gap.", "Coordinates of k are in the reciprocal axes of the conventional cell.", "The remaining notes are on the crystal's structure and ground state.", "A real form can lie above another if it is made at high pressure or temperature. DFT can also misrank two forms, as r²SCAN puts rutile above anatase, and hcp Co above bcc.", "The magnetic orders were compared without spin–orbit coupling, which is strong on Ir, and can change which is lowest.", "r²SCAN can choose the wrong magnetic order, or give one to a crystal that really has none."], "caution": "Some of these results are doubtful; see the notes after them.", "values": {"band_gap_eV": 1.21, "gap_type": "indirect, but nearly direct", "valence_top_at": "near k = (1, 0.17, −0.5)", "conduction_bottom_at": "zone-boundary point k = (1, 0, 0)", "least_direct_gap_eV": 1.23, "least_direct_gap_at": "near k = (0.89, 0, −0.22)", "band_gap_with_spin_orbit_eV": null}, "structure": {"cell": {"a": 10.168, "b": 5.855, "c": 14.577, "beta": 90.35}, "sites": [["Ba", "4i", 0.0037, 0, 0.758], ["Ba", "4i", 0.3327, 0, 0.9085], ["Ba", "4i", 0.3412, 0, 0.5999], ["In", "2a", 0, 0, 0], ["In", "4i", 0.325, 0, 0.3513], ["Ir", "2c", 0, 0, 0.5], ["Ir", "4i", 0.3354, 0, 0.1587], ["O", "4i", 0.1304, 0, 0.3994], ["O", "4i", 0.1779, 0, 0.0791], ["O", "4i", 0.4843, 0, 0.2492], ["O", "8j", 0.0796, 0.2578, 0.9131], ["O", "8j", 0.1021, 0.2384, 0.5626], ["O", "8j", 0.2435, 0.2682, 0.7597]], "relaxed_in": "r²SCAN", "starting_structure": "a measured one from the Crystallography Open Database"}, "ground_state": {"method": "r²SCAN", "program": "dft", "energy_above_hull_meV_per_atom": 16, "band_gap_eV": 0.12, "band_gap_with_spin_orbit_eV": 0.0, "magnetic_order": "ferromagnetic"}, "notes_on_the_results": {"notes": ["At their nearest, the two edges' k-points lie 0.28 Å⁻¹ apart.", "Both edges belong to the minority spin.", "HSE06 can hold up moments and open a false gap in a compound of a 4d or 5d metal that is really a metal, as many ruthenates and molybdates are.", "The remaining notes are on the crystal's structure and ground state.", "The crystal's relaxation began in space group P-3m1 with 30 atoms in the primitive cell, and didn't keep that symmetry.", "The crystal lies 16 meV per atom above another structure of this formula, one from Alexandria in space group Fm-3m.", "By the formula's charges, its Ir has four 5d electrons, and in an octahedron spin–orbit coupling usually leaves such an ion with no moment (J = 0). So the real crystal may well have no moments on Ir, and no order of them. In our tests K₂OsBr₆ and Ba₂YIrO₆ kept their moments even with the coupling, though both are really non-magnetic (Warzanowski et al., doi:10.1103/PhysRevB.108.125120, 2023; and Hammerath et al., arXiv:1707.06027, 2017)."]}, "run_times": {"this_property": ["HSE06 single point with band energies (30 atoms, 24 k-points, bands at 3 k-points, spin-polarised): 94 s on 16 vCPUs (AMD EPYC)."]}}